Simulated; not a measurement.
{"formula": "Tl6OSe2", "space_group": "C2/m", "property": "Bader charges", "method": {"name": "r²SCAN+rVV10, with Bader's analysis of the density", "program": "our DFT code", "known_error": "In our tests on over 100 crystals, our DFT code's and VASP's mean charges of an element differed by 0.01 e in the median, and by about 0.3 e at most, in perchlorates, where our DFT code's match a calculation with all the electrons."}, "notes": ["Sites are numbered by element in the order of the structure's list, and are given only where an element's atoms differ by 0.05 e or more.", "A Bader charge is not an oxidation state: in a salt it's usually smaller, and in an alloy it also counts how the atoms share the space.", "Our own script averages the atoms' charges, and gives any maximum of the density on a bond between two like atoms of a non-metal or metalloid to those atoms.", "The values leave out spin–orbit coupling."], "caution": "The crystal's structure or ground state is in some doubt; see the notes after the results.", "structure": {"cell": {"a": 13.3, "b": 4.065, "c": 9.444, "beta": 100.95}, "sites": [["Tl", "4i", 0.0402, 0, 0.2632], ["Tl", "4i", 0.3618, 0, 0.4173], ["Tl", "4i", 0.3735, 0, 0.0328], ["O", "2a", 0, 0, 0], ["Se", "4i", 0.2897, 0, 0.718]], "relaxed_in": "r²SCAN+rVV10", "starting_structure": "a calculated one from the Alexandria database"}, "values": {"mean_charges_e": {"Tl": 0.48, "O": -1.17, "Se": -0.86}, "charges_of_unlike_sites_e": {"Tl1": 0.48, "Tl2": 0.43, "Tl3": 0.55}, "mean_basin_volumes_Å3": {"Tl": 29.1, "O": 14.5, "Se": 30.9}}, "ground_state": {"method": "r²SCAN+rVV10", "program": "our DFT code", "energy_above_hull_meV_per_atom": 38, "magnetic_order": "none"}, "notes_on_the_results": {"notes": ["The remaining notes are on the crystal's structure and ground state.", "In r²SCAN+rVV10, a gap as narrow as this crystal's is often half the real one, or less.", "Spin–orbit coupling takes the ground state's density of states at the Fermi level from 0.00 to 0.03 per eV per atom."]}, "run_times": {"this_property": ["Our DFT code, r²SCAN+rVV10 single point with Bader charges (9 atoms, 162 k-points): 39 s on 4 vCPUs (Intel Xeon)."]}}